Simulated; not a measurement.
{"formula": "CaMnSi", "space_group": "P4/nmm", "property": "electric field gradients and quadrupole couplings", "method": {"name": "r²SCAN+rVV10", "program": "dft", "known_error": "In our tests on 74 crystals, none a known magnet or with a U, 83 quadrupole couplings lay typically 10% from the measured ones, but small ones can be far off, and in four salts with nearly degenerate d orbitals Fe's Mössbauer splittings were mostly 1.6 to 3 times too large."}, "notes": ["The gradients are for atoms at rest. Vzz is the tensor's principal value of largest size. A coupling is the size of eQVzz/h, for the isotope's tabulated quadrupole moment Q (Stone, IAEA, INDC(NDS)-0833, 2021).", "The gradients are those of the magnetic state, whose order, uneven filling of the orbitals or slight distortion can give a site a gradient or an asymmetry that the structure's symmetry forbids. Where it makes a site's atoms differ, the largest is given. An NQR line leaves out the hyperfine field of that order, which would split it.", "The remaining notes are on the crystal's structure and ground state.", "r²SCAN+rVV10 can choose the wrong magnetic order, or give one to a crystal that really has none."], "caution": "The crystal's structure or ground state is in some doubt; see the notes after the results.", "structure": {"origin_choice": 2, "cell": {"a": 4.182, "c": 7.035}, "sites": [["Ca", "2c", 0.25, 0.25, 0.3331], ["Mn", "2a", 0.75, 0.25, 0], ["Si", "2c", 0.25, 0.25, 0.7903]], "relaxed_in": "r²SCAN+rVV10", "starting_structure": "a guess, made by putting other elements into a known structure and scaling its cell"}, "values": {"sites": {"Ca": {"Vzz_1e21_V_per_m2": 0.154, "asymmetry": 0.0, "isotope": "43Ca", "quadrupole_coupling_size_MHz": 0.152, "highest_NQR_line_MHz": 0.032}, "Mn": {"Vzz_1e21_V_per_m2": 1.64, "asymmetry": 0.0, "Vzz_axis": "along c", "isotope": "55Mn", "quadrupole_coupling_size_MHz": 13.1, "highest_NQR_line_MHz": 3.92}, "Si": {"Vzz_1e21_V_per_m2": 0.58, "asymmetry": 0.0}}}, "ground_state": {"method": "r²SCAN+rVV10", "program": "dft", "energy_above_hull_meV_per_atom": 0, "magnetic_order": "antiferromagnetic"}, "notes_on_the_results": {"notes": ["By Löwdin's projections, Mn's d orbitals hold 5.56 electrons, and dxy + dx²−y² − (dxz + dyz)/2 − dz² is +0.03, with z along the axis of Vzz. These counts move charge from anions to cations, so they compare only between sites with like neighbours, and to about 0.03 electron. A positive imbalance makes Vzz more positive, but uneven p orbitals, which aren't counted, often outweigh it.", "The remaining notes are on the crystal's structure and ground state.", "The crystal's strongest bonds, judged by their lengths, formed layers before its relaxation, and now form a three-dimensional network.", "Calculated moments can open a gap as narrow as this crystal's in one that is really a metal, as r²SCAN's do in TaSe₂, though a real gap may also be wider."]}, "run_times": {"this_property": ["r²SCAN+rVV10 single point with electric field gradients, 2 runs (12 atoms, spin-polarised): 21 s (726 k-points) and 24 s (392 k-points) on 16 vCPUs (AMD EPYC).", "r²SCAN+rVV10 single point (12 atoms, 392 k-points, spin-polarised): 20 s on 16 vCPUs (AMD EPYC).", "Together these used 17 vCPU-minutes."]}}